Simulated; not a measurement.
{"formula": "Pd5Cu7", "space_group": "C2/m", "property": "orbital make-up of the electronic states", "method": {"name": "r²SCAN, with Löwdin's projections of the states", "program": "our DFT code", "known_error": "In our tests on 61 crystals, our DFT code and VASP agreed within 0.05 eV on a centre and 1 point on a share nine times in ten, but another choice of orbitals often changes a share by 10 to 60% of itself, and typically moves a centre by 0.1 eV, or by 0.3 for an early metal's d and 0.7 for a metal's p."}, "notes": ["Our DFT code projects the states on free atoms' orbitals, made orthogonal by Löwdin's method, and our own script averages over energy, so counts and shares are approximate.", "A shell's centre is the mean energy of the middle 80% of its filled states, over all its element's atoms, and its marks are the means around their 10% and 90% points. Its count includes its share of the bonds, so a formally empty shell has one too.", "Energies are from the Fermi level, and states are counted down to −12 eV. A shell may have gaps between its marks, so its centre is a mean and needn't be a level. Weight in a distant band can pull a mark far out, and the centre too.", "Densities of states are of both spins, and are converged to about 5%, except beside narrow peaks and in dips. Those at the Fermi level are averaged over about 0.1 eV, so beside a steep edge they take in its tail.", "The rest of the states lies in shells that aren't named, such as most elements' outer s, or in no orbital, as between the atoms. Most metals' empty p shells aren't projected on, so their neighbours' counts and shares take in part of that weight."], "structure": {"cell": {"a": 13.414, "b": 2.71, "c": 9.781, "beta": 118.34}, "sites": [["Pd", "2a", 0, 0, 0], ["Pd", "4i", 0.16, 0, 0.4923], ["Pd", "4i", 0.298, 0, 0.2416], ["Cu", "2d", 0, 0.5, 0.5], ["Cu", "4i", 0.033, 0, 0.7532], ["Cu", "4i", 0.3343, 0, 0.0051], ["Cu", "4i", 0.3688, 0, 0.7519]], "relaxed_in": "r²SCAN", "starting_structure": "a calculated one from the Alexandria database"}, "values": {"filled_shells": {"Pd 4d": {"electrons_per_atom": 9.5, "centre_eV": -2.75, "lower_mark_eV": -4.8, "upper_mark_eV": -0.7}, "Cu 3d": {"electrons_per_atom": 9.8, "centre_eV": -2.38, "lower_mark_eV": -4.0, "upper_mark_eV": -1.1}}, "states_at_the_fermi_level_per_eV_per_atom": 0.32, "mean_states_per_eV_per_atom_in_ranges_from_the_fermi_level": {"−1.5 to 0 eV": 1.62, "−0.3 to 0 eV": 0.39, "0 to 0.3 eV": 0.31, "0 to 1.5 eV": 0.29}, "shares_at_the_fermi_level_percent": {"Pd 4d": 41, "Cu 3d": 21, "the rest": 38}, "states_at_the_fermi_level_per_eV_per_atom_of_its_element": {"Pd 4d": 0.31, "Cu 3d": 0.11}}, "ground_state": {"method": "r²SCAN", "program": "our DFT code", "energy_above_hull_meV_per_atom": 33, "magnetic_order": "none"}, "notes_on_the_results": {"notes": ["Within 1.5 eV of the Fermi level the density of states, per eV and atom and averaged over about 0.1 eV, is highest (2.44) at the lower end of that range. Within 1.5 eV of the Fermi level it is lowest (0.25) at the upper end of that range.", "The remaining notes are on the crystal's structure and ground state.", "Another structure of this formula, one from Alexandria in space group C2/m too but with its atoms arranged differently, lies 12 meV per atom below the crystal."]}, "run_times": {"this_property": ["Our DFT code, r²SCAN single point with density of states (12 atoms, 14×14×14 k-mesh, 25×25×25 k-mesh for the density of states): 4.9 min on 16 vCPUs (AMD EPYC)."]}}